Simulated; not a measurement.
{"formula": "Ca2CuFeO3S", "space_group": "P4/nmm", "property": "altermagnetism and spin splitting", "method": {"name": "r²SCAN", "program": "dft", "known_error": "Its classing of a given order agreed with a second analysis for all 137 antiferromagnets in our tests, so it is as sure as the calculated order and structure."}, "notes": ["In the calculated order, spins are opposed in all of the Fe–Fe pairs at 3.80 Å and in none at 5.37 Å. The real crystal's pattern can be another.", "The remaining notes are on the crystal's structure and ground state.", "r²SCAN can choose the wrong magnetic order, or give one to a crystal that really has none."], "caution": "The crystal's structure or ground state is in some doubt; see the notes after the results.", "structure": {"origin_choice": 2, "cell": {"a": 3.801, "c": 14.951}, "sites": [["Ca", "2c", 0.25, 0.25, 0.1894], ["Ca", "2c", 0.25, 0.25, 0.4137], ["Cu", "2a", 0.75, 0.25, 0], ["Fe", "2c", 0.25, 0.25, 0.6894], ["O", "2c", 0.25, 0.25, 0.5629], ["O", "4f", 0.75, 0.25, 0.2877], ["S", "2c", 0.25, 0.25, 0.9027]], "relaxed_in": "r²SCAN", "starting_structure": "a calculated one from the Materials Project"}, "values": {"is_altermagnet": false, "largest_spin_moment_within_a_sphere_μB": 3.59}, "measured": ["Measured on Ca2FeCuSO3 (P-42m): ordered moment 3.78 μB (for Fe, 8 K, neutron powder diffraction)."], "ground_state": {"method": "r²SCAN", "program": "dft", "energy_above_hull_meV_per_atom": 15, "magnetic_order": "antiferromagnetic"}, "notes_on_the_results": {"notes": ["It isn't an altermagnet, since a translation takes one spin's atoms to the other's, which makes the two spins' bands the same at every k-point. None of the orders that were searched is one.", "The remaining notes are on the crystal's structure and ground state.", "Without a U, the gap in r²SCAN of a compound with moments on an open d shell can be several times too narrow."]}}